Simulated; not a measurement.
{"formula": "La2Mg4IrPd", "space_group": "Amm2", "property": "relaxed structure and formation energy", "method": {"name": "r²SCAN", "program": "dft", "known_error": "On alloys and other crystals with few anions or none in our tests, it missed measured formation enthalpies by 0.05 eV per atom and volumes by 1.5% on average. Its competing phases and elements may have used any of our builds. Put on one zero, their energies agreed within 0.13 meV per atom in nine of ten, but about one magnetic run in fifty ended in another state."}, "notes": ["A learned potential took the relaxation's first steps, and DFT finished it. No distortion of lower symmetry was looked for, except any that an order of spins or orbitals brings, so the crystal may be unstable against one.", "The values with spin–orbit coupling rest on a further run, with no atom moved. All the others leave it out.", "The hull is built from a list of measured and predicted phases of these elements, in the same method. Most of those were relaxed by a learned potential and then loosely by DFT, which in a few left the potential's cell as it was.", "In our tests the cohesive energies of 22 transition metals missed by 0.4 eV per atom on average, and a compound carries its elements' errors in proportion.", "The states at the Fermi level are averaged over about 0.1 eV.", "A label such as La1 counts that element's sites, in the structure's order.", "Our list of phases has no other structure of this formula, so none was compared."], "values": {"formation_energy_eV_per_atom": -0.52, "energy_above_hull_meV_per_atom": 1, "cohesive_energy_eV_per_atom": 3.76, "band_gap_eV": 0.0, "states_at_fermi_level_per_eV_per_atom": 0.58, "unenhanced_sommerfeld_coefficient_mJ_per_K2_per_mol_of_atoms": 1.37, "density_g_per_cm3": 6.0, "volume_Å3_per_atom": 23.31, "magnetic_order": "none", "formation_energy_with_spin_orbit_eV_per_atom": -0.511, "band_gap_with_spin_orbit_eV": 0.0, "states_at_fermi_level_with_spin_orbit_per_eV_per_atom": 0.58, "dimensions_of_bonding": 3, "is_polar": true, "nearest_neighbours_Å": {"Mg–Ir": 2.76, "Mg–Pd": 2.79, "La–Pd": 2.97, "La–Ir": 3.03}, "neighbours": {"La1": "3 Ir (1 at 3.03 and 2 at 3.05 Å) and 10 Mg (2 at 3.33, 4 at 3.44 and 4 at 3.52 Å)", "La2": "3 Pd (1 at 2.97 and 2 at 3.10 Å) and 10 Mg (2 at 3.40, 4 at 3.50 and 4 at 3.53 Å)", "Mg1": "2 Ir at 2.76 Å, 1 Pd at 2.88 Å, 4 Mg (2 at 3.03, 1 at 3.21 and 1 at 3.40 Å) and 5 La (1 at 3.33, 2 at 3.50 and 2 at 3.52 Å)", "Mg2": "2 Pd at 2.79 Å, 1 Ir at 2.81 Å, 4 Mg (2 at 3.03, 1 at 3.34 and 1 at 3.40 Å) and 5 La (1 at 3.40, 2 at 3.44 and 2 at 3.53 Å)", "Ir": "6 Mg (4 at 2.76 and 2 at 2.81 Å) and 3 La (1 at 3.03 and 2 at 3.05 Å)", "Pd": "6 Mg (4 at 2.79 and 2 at 2.88 Å) and 3 La (1 at 2.97 and 2 at 3.10 Å)"}, "lowest_mixture_of_other_formulas": [{"formula": "LaMg2Pd", "space_group": "Cmcm", "share_of_atoms": 0.451, "formation_energy_eV_per_atom": -0.54, "structure_is_from": "the Materials Project"}, {"formula": "LaMgIr", "space_group": "Pnma", "share_of_atoms": 0.375, "formation_energy_eV_per_atom": -0.655, "structure_is_from": "Alexandria"}, {"formula": "La2Mg17", "space_group": "P6_3/mmc", "share_of_atoms": 0.116, "formation_energy_eV_per_atom": -0.093, "structure_is_from": "the Materials Project"}, {"formula": "Mg26Pd7", "space_group": "Fm-3", "share_of_atoms": 0.058, "formation_energy_eV_per_atom": -0.366, "structure_is_by_analogy": true}], "energy_above_that_mixture_meV_per_atom": 1}, "structure": {"cell": {"a": 8.404, "b": 4.247, "c": 10.45}, "sites": [["La", "2a", 0, 0, 0], ["La", "2b", 0.5, 0, 0.1242], ["Mg", "4c", 0.1908, 0, 0.7204], ["Mg", "4c", 0.3012, 0, 0.4076], ["Ir", "2a", 0, 0, 0.2901], ["Pd", "2b", 0.5, 0, 0.8401]], "relaxed_in": "r²SCAN", "before_relaxation": {"source": "a calculated one from the Open Quantum Materials Database", "space_group": "Amm2", "cell": {"a": 8.402, "b": 4.258, "c": 10.436}, "sites": [["La", "2a", 0, 0, 0], ["La", "2b", 0.5, 0, 0.1246], ["Mg", "4c", 0.1916, 0, 0.7195], ["Mg", "4c", 0.3014, 0, 0.4099], ["Ir", "2a", 0, 0, 0.2911], ["Pd", "2b", 0.5, 0, 0.8391]]}}, "notes_on_the_results": {"notes": ["The formation energy is relative to double hcp La, hcp Mg, fcc Ir and fcc Pd (ferromagnetic in r²SCAN, unlike the real metal; the moments lower that metal by about 10 meV per Pd atom).", "The relaxed crystal is itself among the listed phases, one from OQMD.", "No lower state came from starting with parallel or opposed spins."]}, "run_times": {"relaxation_and_ground_state": ["The learned potential PET-MAD, first guess at the structure, which DFT may not use (8 atoms): 13 s on 4 vCPUs (AMD EPYC).", "r²SCAN single point, 8 runs (8 atoms): from 16 s (240 k-points, light settings) to 36 s (240 k-points, spin-polarised, light settings) on 4 vCPUs (AMD EPYC), summing to 3.2 min.", "r²SCAN single point, 4 runs (16 atoms, spin-polarised, light settings): from 18 s (120 k-points) to 35 s (150 k-points) on 16 vCPUs (AMD EPYC), summing to 1.8 min.", "r²SCAN relaxation, 2 runs (8 atoms): 14 s (240 k-points, 7 steps) and 23 s (480 k-points, 5 steps) on 16 vCPUs (AMD EPYC).", "r²SCAN single point with band energies (8 atoms, 240 k-points, bands at 204 k-points): 15 s on 16 vCPUs (AMD EPYC).", "r²SCAN single point with density of states (8 atoms, 108 k-points, 864-point k-mesh for the density of states): 29 s on 4 vCPUs (AMD EPYC).", "r²SCAN+SOC single point with density of states (8 atoms, 108 k-points, 864-point k-mesh for the density of states): 32 s on 16 vCPUs (AMD EPYC).", "Together these used 66 vCPU-minutes."]}}